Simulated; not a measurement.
{"formula": "LaAuGe", "space_group": "P-6m2", "property": "Mössbauer parameters", "of": {"nucleus": "197Au"}, "method": {"name": "r²SCAN", "program": "dft", "known_error": "Those of linear gold(I) were 11 to 38% too small, and those of square-planar gold(III) up to 1.9 mm/s off, most of all where the measured one is near zero."}, "notes": ["Spin–orbit coupling is left out, which can move the gradients at and beside Au. In our tests it moved some heavy elements' by next to nothing, and Bi's in Bi₂Se₃ by over half.", "The line was fitted to shifts from −1.47 to +2.45 mm/s, so one outside that range may be further off."], "caution": "The crystal's structure or ground state is in some doubt; see the notes after the results.", "values": {"sites": {"Au": {"isomer_shift_mm_per_s": null, "quadrupole_splitting_mm_per_s": 4.27, "Vzz_1e21_V_per_m2": 40.3, "asymmetry": 0, "Vzz_axis": "along c"}}}, "structure": {"cell": {"a": 4.435, "c": 4.251}, "sites": [["La", "1a", 0, 0, 0], ["Au", "1d", "1/3", "2/3", 0.5], ["Ge", "1f", "2/3", "1/3", 0.5]], "relaxed_in": "r²SCAN", "starting_structure": "a guess, made by putting other elements into another crystal's structure, and relaxing or resizing it with learned potentials"}, "ground_state": {"method": "r²SCAN", "program": "dft", "energy_above_hull_meV_per_atom": 29, "magnetic_order": "none"}, "notes_on_the_results": {"notes": ["The parameters are for atoms at rest. Velocities are for the γ ray of 77.3 keV. The splitting has the sign of eQVzz, for the ground level's tabulated quadrupole moment Q of +547 mb (Stone, IAEA, INDC(NDS)-0833, 2021).", "At Au the isomer shift comes out as +4.32 mm/s.", "By Löwdin's projections in the DFT code, Au's d orbitals hold 9.55 electrons, and dxy + dx²−y² − (dxz + dyz)/2 − dz² is −0.05, with z along the axis of Vzz. These counts move charge from anions to cations, so they compare only between sites with like neighbours, and to about 0.03 electron. A positive imbalance makes Vzz more positive, but uneven p orbitals, which aren't counted, often outweigh it.", "The isomer shift is against a source in Pt, from the density at the nucleus by a straight line that is fitted to the measured shifts of 12 sites. It misses those by nearly a fifth of their range, so the shift isn't given as a value.", "The remaining notes are on the crystal's structure and ground state.", "The crystal lies 29 meV per atom above another structure of this formula, a measured one (COD 1510164) in space group P6_3mc."]}, "run_times": {"this_property": ["r²SCAN single point with electric field gradients (3 atoms, 16,250 k-points): 2.3 min on 4 vCPUs (Intel Xeon).", "r²SCAN single point with electric field gradients on a coarser k-mesh as a check (3 atoms, 19×19×19 k-mesh): 42 s on 4 vCPUs (Intel Xeon).", "r²SCAN single point (3 atoms, 3,600 k-points): 37 s on 4 vCPUs (Intel Xeon).", "Together these used 15 vCPU-minutes."]}}